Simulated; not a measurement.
{"formula": "LiHgSBr", "space_group": "Pmma", "property": "spin–orbit splittings at the band edges", "method": {"name": "r²SCAN with spin–orbit coupling", "program": "dft", "known_error": "In our tests on 11 semiconductors with no atom heavier than tellurium, r²SCAN's split-off energies were typically 5% under the measured ones (in Carrier and Wei, arXiv:cond-mat/0403409), while its gaps are usually too narrow, and its spin splittings have had only one test against measurement (Sakano et al., arXiv:1205.3005)."}, "notes": ["The bands, and so the gap, were made self-consistent with spin–orbit coupling, with no atom moved.", "The crystal has an inversion, which with time reversal keeps every level twofold, so no band's spins are split.", "The remaining notes are on the crystal's structure and ground state.", "The gap in r²SCAN+rVV10 is typically 20 to 30% too narrow, by our tests."], "values": {"r²SCAN_gap_without_the_coupling_eV": 3.13, "r²SCAN_gap_with_the_coupling_eV": 3.05, "valence_top_at": "Γ", "conduction_bottom_at": "Γ", "valence_spin_splitting_meV": 0, "valence_spin_splitting_coefficient_α_eV_Å": 0, "conduction_spin_splitting_meV": 0, "conduction_spin_splitting_coefficient_α_eV_Å": 0}, "structure": {"cell": {"a": 10.081, "b": 4.377, "c": 9.202}, "sites": [["Li", "4i", 0.0912, 0, 0.283], ["Hg", "2b", 0, 0.5, 0], ["Hg", "2f", 0.25, 0.5, 0.7234], ["S", "4j", 0.0161, 0.5, 0.7441], ["Br", "2e", 0.25, 0, 0.0565], ["Br", "2e", 0.25, 0, 0.4872]], "relaxed_in": "r²SCAN+rVV10", "starting_structure": "a calculated one, made by putting other elements into a structure from the Materials Project or the Crystallography Open Database and relaxing it with the learned potential PET-OMat"}, "ground_state": {"method": "r²SCAN+rVV10", "program": "dft", "energy_above_hull_meV_per_atom": 38, "magnetic_order": "none"}, "notes_on_the_results": {"notes": ["Without the coupling, neither edge is a threefold level that lies clear of the other bands, so no split-off energy is given."]}, "run_times": {"this_property": ["r²SCAN single point, 2 runs (16 atoms): 10 s (24 k-points) and 29 s (108 k-points) on 4 vCPUs (Intel Xeon).", "r²SCAN single point with band energies (16 atoms, 24 k-points, bands at 62 k-points): 22 s on 16 vCPUs (Intel Xeon).", "r²SCAN single point with band energies (16 atoms, 24 k-points, bands at 4 k-points): 10 s on 4 vCPUs (Intel Xeon).", "r²SCAN+SOC single point with band energies (16 atoms, 24 k-points, with a search for the band edges over many further k-points): 18 s on 16 vCPUs (Intel Xeon).", "Together these used 14 vCPU-minutes."]}}